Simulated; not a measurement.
{"formula": "Ba3P3I2", "space_group": "Pnma", "property": "optical response and colour of a metal", "method": {"name": "r²SCAN+rVV10", "program": "dft", "known_error": "In our tests on 21 metals, its reflectance near 633 nm missed the measured one by 4 percentage points in the median, but by 19 to 28 in copper, TiN and AuAl₂, and in an earlier test by 38 in VN."}, "notes": ["The spectrum is that of independent particles, without local fields or spin–orbit coupling. The free electrons' damping isn't calculated, but taken as 0.1 eV. The transitions between bands are smeared by 0.1 eV, and their lifetimes, which would smooth peaks and dips, are left out.", "A reflectance is a flat surface's at normal incidence, and the colour is that of its mirror reflection in daylight. They and ε are means over polarisations. The film is free-standing and has that mean ε, and the sunlight is AM1.5G. The sphere is far smaller than the wavelength, and a value for a range is a mean over photon energy.", "The lowest plasmon is taken as the first energy at which ε₁ rises through zero with an ε₂ under 2, or under 5 if that zero is sharp. The strongest peak of energy loss can lie far higher."], "structure": {"cell": {"a": 17.328, "b": 4.527, "c": 14.151}, "sites": [["Ba", "4c", 0.1275, 0.25, 0.1179], ["Ba", "4c", 0.3414, 0.25, 0.2875], ["Ba", "4c", 0.3553, 0.25, 0.9602], ["P", "4c", 0.2161, 0.25, 0.6262], ["P", "4c", 0.2776, 0.25, 0.4952], ["P", "4c", 0.2897, 0.25, 0.7487], ["I", "4c", 0.0092, 0.25, 0.3645], ["I", "4c", 0.0302, 0.25, 0.8871]], "relaxed_in": "r²SCAN+rVV10", "starting_structure": "a measured one from the Crystallography Open Database"}, "values": {"unscreened_plasma_energy_of_free_electrons_eV": 1.23, "least_unscreened_plasma_energy_over_polarisations_eV": 0.11, "polarisation_of_plasmon_and_onset": "along b", "lowest_plasmon_eV": 0.81, "interband_onset_eV": 0.99, "width_of_clear_window_above_plasmon_eV": 0.18, "reflectance_percent": {"450 nm": 23, "550 nm": 20, "633 nm": 17, "650 nm": 17}, "permittivity_at_633_nm": {"ε1": 5.6, "ε2": 0.94}, "interband_ε2": {"0.5 eV": 0.0, "0.75 eV": 0.02, "1 eV": 1.4, "1.25 eV": 2.0, "1.5 eV": 1.9, "2 eV": 0.85, "3 eV": 1.7, "5 eV": 5.2}, "colour_CIELAB": {"L*": 51, "a*": -3, "b*": -6, "C*": 6}, "sunlight_absorbed_by_an_opaque_piece_percent": 79, "daylight_through_a_10_nm_film_percent": 81, "width_of_hyperbolic_range_eV": 0.45, "absorption_of_a_small_sphere_in_water_um2_per_um3": {"400 to 700 nm": 3.7, "700 to 1350 nm": 2.9}, "mean_interband_ε2_from_800_to_2500_nm": 1.1}, "ground_state": {"method": "r²SCAN+rVV10", "program": "dft", "energy_above_hull_meV_per_atom": 0, "magnetic_order": "none"}, "notes_on_the_results": {"notes": ["The free electrons' plasma energy is 1.23 eV (0.1 along a, 2.0 along b and 0.7 along c). The plasmon is given for light polarised along b, where the crystal conducts best. With the transitions between bands, the lowest plasmon lies at 0.81 eV, where that polarisation's ε₁ rises through zero and ε₂, with the free electrons' part, is 0.84. By axis, the lowest plasmons are: none under 8 eV along a, 0.81 eV along b and none under 8 eV (a zero at 0.22 eV is too damped) along c.", "Up to 8 eV, the mean ε₂ of the transitions between bands has local peaks of 2.2 at 1.6 eV, 3.1 at 2.7 eV, 6.1 at 3.5 eV and 7.6 at 6.2 eV. For light polarised along b, the ε₂ of the transitions between bands first reaches 1 at 0.99 eV. It stays under 1 from the plasmon up to 0.99 eV, which is a clear window of 0.18 eV.", "At 633 nm, depending on the polarisation, it reflects 20% along a, 11% along b and 20% along c, a contrast of 9 points.", "Between 0.5 and 5 eV, a small sphere of it in water absorbs with its most prominent peak at 0.66 eV, where its cross-section for each volume is 17 μm² per μm³ and ε is −3.4 + 1.4i for the polarisation that absorbs most. By 5 eV that cross-section has risen further, to 28. The sphere's plasmon needs ε₁ near −3.5 and a small ε₂.", "From 0.3 eV, the lowest energy that is looked at, to 0.75 eV the crystal is hyperbolic: ε₁ is negative for one polarisation and positive for another, and in both larger in size than ε₂. The loss matters least at 0.48 eV, where ε is 5.8 + 0.01i along a, −11 + 3.5i along b and 7.0 + 0.41i along c. Its upper end is set by the negative ε₁, and just beyond it ε is −0.92 + 0.93i along b."]}, "run_times": {"this_property": ["r²SCAN+rVV10 single point with independent-particle optics (32 atoms, 56 k-points, 28-point k-mesh for the optics, 512 bands, k·p interpolation between the k-points): 3.4 min on 16 vCPUs (AMD EPYC)."]}}